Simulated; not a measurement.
{"formula": "Sr2Cu4InGe3", "space_group": "P-4m2", "property": "relaxed structure and formation energy", "method": {"name": "r²SCAN", "program": "dft", "known_error": "On alloys and other crystals with few anions or none in our tests, it missed measured formation enthalpies by 0.05 eV per atom and volumes by 1.5% on average. Its competing phases and elements may have used any of our builds. Put on one zero, their energies agreed within 0.13 meV per atom in nine of ten, but about one magnetic run in fifty ended in another state."}, "notes": ["A learned potential took the relaxation's first steps, and DFT finished it. No distortion of lower symmetry was looked for, except any that an order of spins or orbitals brings, so the crystal may be unstable against one.", "The hull is built from a list of measured and predicted phases of these elements, in the same method. Most of those were relaxed by a learned potential and then loosely by DFT, which in a few left the potential's cell as it was.", "In our tests the cohesive energies of 22 transition metals missed by 0.4 eV per atom on average, and a compound carries its elements' errors in proportion.", "The states at the Fermi level are averaged over about 0.1 eV.", "A label such as Cu1 counts that element's sites, in the structure's order.", "The formation energy is relative to fcc Sr (ferromagnetic in r²SCAN, unlike the real metal; the moments lower that metal by about 8 meV per Sr atom), fcc Cu, tetragonal In and diamond Ge.", "Our list of phases has no other structure of this formula, so none was compared."], "structure": {"cell": {"a": 4.288, "c": 10.435}, "sites": [["Sr", "2g", 0, 0.5, 0.2365], ["Cu", "1a", 0, 0, 0], ["Cu", "1b", 0.5, 0.5, 0], ["Cu", "2g", 0, 0.5, 0.6438], ["In", "1c", 0.5, 0.5, 0.5], ["Ge", "1d", 0, 0, 0.5], ["Ge", "2g", 0, 0.5, 0.8794]], "relaxed_in": "r²SCAN", "before_relaxation": {"source": "a calculated one from the Alexandria database", "space_group": "P-4m2", "cell": {"a": 4.349, "c": 10.466}, "sites": [["Sr", "2g", 0, 0.5, 0.2364], ["Cu", "1a", 0, 0, 0], ["Cu", "1b", 0.5, 0.5, 0], ["Cu", "2g", 0, 0.5, 0.6443], ["In", "1c", 0.5, 0.5, 0.5], ["Ge", "1d", 0, 0, 0.5], ["Ge", "2g", 0, 0.5, 0.8799]]}}, "values": {"formation_energy_eV_per_atom": -0.346, "energy_above_hull_meV_per_atom": 50, "cohesive_energy_eV_per_atom": 3.67, "band_gap_eV": 0.0, "states_at_fermi_level_per_eV_per_atom": 0.41, "unenhanced_sommerfeld_coefficient_mJ_per_K2_per_mol_of_atoms": 0.97, "density_g_per_cm3": 6.6, "volume_Å3_per_atom": 19.18, "magnetic_order": "none", "dimensions_of_bonding": 3, "is_polar": false, "nearest_neighbours_Å": {"Cu–Ge": 2.46, "Cu–In": 2.62, "Sr–Ge": 3.26}, "neighbours": {"Sr": "6 Ge (4 at 3.26 and 2 at 3.49 Å), 8 Cu (4 at 3.27 and 4 at 3.28 Å) and 2 In at 3.49 Å [1 more Ge at 3.73 Å]", "Cu1 and Cu2": "4 Ge at 2.49 Å, 4 Cu at 3.03 Å and 4 Sr at 3.27 Å", "Cu3": "3 Ge (1 at 2.46 and 2 at 2.62 Å), 2 In at 2.62 Å and 4 Sr at 3.28 Å", "In": "4 Cu at 2.62 Å, 4 Ge at 3.03 Å and 4 Sr at 3.49 Å [distorted cuboctahedron]", "Ge1": "4 Cu at 2.62 Å, 4 In at 3.03 Å and 4 Sr at 3.49 Å [distorted cuboctahedron]", "Ge2": "5 Cu (1 at 2.46 and 4 at 2.49 Å) and 4 Sr at 3.26 Å [1 more Sr at 3.73 Å]"}, "shortest_distances_of_other_pairs_Å": {"Ge–Ge": 3.94}, "lowest_mixture_of_other_formulas": [{"formula": "SrCu2Ge2", "space_group": "I4/mmm", "share_of_atoms": 0.75, "formation_energy_eV_per_atom": -0.403, "structure_is_from": "the Materials Project"}, {"formula": "SrIn2", "space_group": "P6_3/mmc", "share_of_atoms": 0.15, "formation_energy_eV_per_atom": -0.621, "structure_is_from": "the Materials Project"}, {"formula": "Cu", "share_of_atoms": 0.1}], "energy_above_that_mixture_meV_per_atom": 50}, "notes_on_the_results": {"notes": ["No lower state came from starting with parallel spins."]}, "run_times": {"relaxation_and_ground_state": ["The learned potential PET-MAD, first guess at the structure, which DFT may not use (10 atoms): 16 s on 4 vCPUs (AMD EPYC).", "r²SCAN single point, 5 runs (10 atoms): from 10 s (192 k-points, light settings) to 27 s (486 k-points) on 4 vCPUs (AMD EPYC), summing to 89 s.", "r²SCAN relaxation (10 atoms, 196 k-points, 5 steps): 28 s on 4 vCPUs (AMD EPYC).", "r²SCAN relaxation (10 atoms, 486 k-points, 4 steps): 16 s on 16 vCPUs (AMD EPYC).", "r²SCAN single point with band energies (10 atoms, 256 k-points, bands at 126 k-points): 18 s on 16 vCPUs (AMD EPYC).", "Together these used 18 vCPU-minutes."]}}